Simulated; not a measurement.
{"material": "amorphous As₃₃S₃₉Se₂₈", "family": "infrared chalcogenide glasses", "design": {"base": "Se", "second": "As", "second_percent": 33, "third": "S", "third_percent": 39, "fourth": null, "fourth_percent": 0}, "nominal_atomic_percent": {"As": 33.0, "S": 39.0, "Se": 28.0}, "method": "A learned potential (a NEP) cooled 6 melts of about 100 atoms (starting temperature 1200 K) at 0.7 K/ps, under 0.3 GPa, and another, PET-MAD, annealed them. r²SCAN+rVV10 then relaxed each glass's atoms and volume at 0 K. The melts were cooled under a load, which was chosen to bring six trial glasses near their measured densities. So fast a quench leaves more disorder than a real glass has, and the composition may really crystallise or unmix. VASP then calculated the cells in r²SCAN+rVV10 at one k-point, without spin. A cell counts as relaxed if no force is over 0.15 eV/Å. A learned potential proposes how the ions follow a strain or a field, and directions in which it slides are pinned. That can leave one cell's modulus a fifth too high. The moduli are Voigt's averages, an upper bound. Neighbours are counted within 0.4 Å of the sum of their covalent radii but not across four-membered rings, and their means are over the atoms. The mean bond length averages each kind of bond's median. The formation energy is from the elements' crystals and molecules, whose runs had their own cutoff and k-meshes, with no correction. The electrons' responses are plain r²SCAN's. The spectrum is of independent electrons on a finer mesh, with the empty bands raised by HSE06's shift. Tauc's line is fitted where α is 100,000 to 400,000 per cm. The index is at 1550 nm, from that spectrum alone. The index leaves out the defects' absorption, below the Tauc gap or under 0.25 eV in r²SCAN. A nearly gapless cell's index can be a fifth from the others'.", "check_against_measurements": {"summary": "Against measurements on chalcogenide films and glasses, this method's mean error, and its root-mean-square error in a change, were: density 3% low and 4% (32 cases, and 1 with no value); Young's modulus 14% low and 20% (32 cases); index 7% high and 11% (18 cases); dielectric constant κ 4% high and 24% (8 cases, and 2 with no value); Tauc gap 22% low and 29% (27 cases). Over amorphous materials of all sorts, they were 1% high and 2% for 50 bond lengths, and 1% high and 13% for 53 coordination numbers. Between like materials the Tauc gap did no better than predicting no change. There were too few cases to judge dielectric constant κ. No formation energy or thermal conductivity was compared.", "properties": {"density": {"bar": "met", "least_change_taken_as_resolved": "10%"}, "Young's modulus": {"bar": "missed, with an error in a change of 20%, against a bar of 13% and 44% for predicting no change", "least_change_taken_as_resolved": "22%"}, "refractive index": {"bar": "missed, with an error in a change of 11%, against a bar of 3.5% and 22% for predicting no change", "least_change_taken_as_resolved": "13%"}, "mean bond length": {"bar": "missed, with an error in a change of 2.7% among films, against a bar of 2% and 22% for predicting no change", "least_change_taken_as_resolved": "4%"}, "mean coordination number": {"bar": "missed, with an error in a change of 13% (15% among films), against a bar of 10% and 69% for predicting no change", "least_change_taken_as_resolved": "17%"}}, "failed": {"Tauc gap, between like materials": "an error in a change of 29%, against a bar of 9% and 24% for predicting no change"}}, "remarks": ["Tauc's line is fitted to the cells' mean r²SCAN spectrum of independent electrons, raised by that much, where α is 100,000 to 400,000 cm⁻¹."], "density_g_per_cm3": {"mean": 3.519, "standard_error": 0.024, "cells": 6}, "youngs_modulus_gpa": {"mean": 13.095, "standard_error": 0.292, "cells": 5}, "refractive_index": {"mean": 2.529, "standard_error": 0.022, "cells": 4}, "static_dielectric_constant": {"mean": 8.12, "standard_error": 0.591, "cells": 2}, "tauc_gap_ev": {"mean": 1.881, "standard_error": 0.045, "cells": 4}, "mean_coordination": {"mean": 2.333, "standard_error": 0.006, "cells": 6}, "mean_bond_length_angstrom": {"mean": 2.318, "standard_error": 0.001, "cells": 6}, "formation_energy_ev_per_atom": {"mean": -0.029, "standard_error": 0.003, "cells": 6}, "reuss_lower_bound_on_youngs_modulus_gpa": 11.455, "neighbours": {"As": {"As": {"number": 0.02, "median_distance_angstrom": 2.509}, "S": {"number": 1.778, "median_distance_angstrom": 2.285}, "Se": {"number": 1.217, "median_distance_angstrom": 2.424}}, "S": {"As": {"number": 1.504, "median_distance_angstrom": 2.285}, "S": {"number": 0.239, "median_distance_angstrom": 2.04}, "Se": {"number": 0.261, "median_distance_angstrom": 2.2}}, "Se": {"As": {"number": 1.435, "median_distance_angstrom": 2.424}, "S": {"number": 0.363, "median_distance_angstrom": 2.2}, "Se": {"number": 0.19, "median_distance_angstrom": 2.352}}}, "spectrum": {"note": "Near and below the gap it includes the defect states that so fast a quench leaves.", "photon_energy_ev": [0.9, 1.4, 1.9, 2.4, 2.9, 3.4, 3.9, 4.4, 4.9], "epsilon_2": [1.436, 0.59, 0.326, 1.271, 3.7, 5.957, 7.443, 8.11, 8.018]}, "notes_on_the_results": {"remarks": ["Cell 2 gave no response to a field. Its gap in r²SCAN is under 0.25 eV, which is too narrow for a finite field.", "Cell 4 gave no response to a field. Its gap in r²SCAN is under 0.25 eV, which is too narrow for a finite field.", "Cell 4 gave no elastic constants. The learned potential, which proposes the ions' moves, kept sliding into other minima.", "HSE06's highest filled and lowest empty levels at Γ, which may be a defect's, lie 1.17, 0.32, 2.30, 0.13 eV apart in the cells. It puts the six levels on each side of the gap 0.54 eV further apart, on average, than r²SCAN does.", "The cells' own indices are 2.557, 2.573, 2.477, 2.508, and those cells' mean density is 3.524 g/cm³."]}, "run_times": ["melt and quench on a learned NEP in LAMMPS, and an anneal on PET-MAD-S 1.6, 6 runs (97 to 103 atoms): 1,103 to 1,350 s each on 4 vCPUs (AMD EPYC).", "r²SCAN+rVV10 relaxation in VASP, 6 runs (97 to 103 atoms): 967 to 2,750 s each on 16 vCPUs (AMD EPYC, Intel Xeon).", "r²SCAN response to a field in VASP, 2 runs (97 atoms): 1,512 to 1,513 s each on 16 vCPUs (Intel Xeon).", "r²SCAN+rVV10 force constants in VASP, 2 runs (97 atoms): 430 to 826 s each on 16 vCPUs (AMD EPYC, Intel Xeon).", "r²SCAN+rVV10 elastic constants in VASP, 5 runs (97 to 103 atoms): 663 to 1,364 s each on 16 vCPUs (AMD EPYC, Intel Xeon).", "HSE06 levels in VASP, 4 runs (97 to 103 atoms): 187 to 1,607 s each on 16 vCPUs (AMD EPYC, Intel Xeon).", "r²SCAN optical spectrum in VASP, 4 runs (97 to 103 atoms): 372 to 842 s each on 16 vCPUs (AMD EPYC, Intel Xeon).", "r²SCAN response to a field in VASP, with no result, 2 runs: 74 to 167 s each on 16 vCPUs (AMD EPYC, Intel Xeon).", "r²SCAN+rVV10 elastic constants in VASP, with no result: 416 s on 16 vCPUs (AMD EPYC)."]}